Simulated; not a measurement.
{"formula": "YFeSbO6", "space_group": "P312", "property": "orbital make-up of the electronic states", "method": {"name": "r²SCAN+U (U = 2.5 eV on Fe), with Löwdin's projections of the states", "program": "our DFT code", "known_error": "In our tests on eleven compounds of Cr to Ni, VASP's U, which acts on other orbitals than our DFT code's, gave the d states 1 to 9 points more of the valence edge, in one made the lowest empty state another band's, and moved the d states' centre up by up to 0.4 eV and the anion's p down by up to 0.6 in the five where those were compared, while another choice of orbitals often changes a share by 10 to 60% of itself."}, "notes": ["Our DFT code projects the states on free atoms' orbitals, made orthogonal by Löwdin's method, and our own script averages over energy, so counts and shares are approximate.", "A shell's centre is the mean energy of the middle 80% of its filled states, over all its element's atoms, and its marks are the means around their 10% and 90% points. Its count includes its share of the bonds, so a formally empty shell has one too.", "What a shell has below the lowest energy that is counted, as in the 2s bands of N, O and F, is left out, so its count can be short.", "Energies are from the valence-band top, and states are counted down to −12 eV, or −17 for Sb 5s. A shell may have gaps between its marks, so its centre is a mean and needn't be a level. Weight in a distant band can pull a mark far out, and the centre too.", "The U lowers the filled states of the shell that it acts on and raises the empty ones, so these figures depend on its size.", "The shares of the highest filled and the lowest empty state are means over any states that are degenerate with them. Those within 0.3 eV can differ, since a flatter band nearby can outweigh that state.", "The rest of the states lies in shells that aren't named, such as most elements' outer s, or in no orbital, as between the atoms. Most metals' empty p shells aren't projected on, so their neighbours' counts and shares take in part of that weight.", "The d shell of Y is wide enough to take in part of the neighbours' states, so its weight in the filled states can be too high.", "These states are calculated without spin–orbit coupling, which would split Sb 5p.", "The remaining notes are on the crystal's structure and ground state.", "In our tests on oxides, the gap in r²SCAN with a U missed measured ones by 0.5 eV on average, and was about as often too wide as too narrow.", "r²SCAN+U can choose the wrong magnetic order, or give one to a crystal that really has none."], "caution": "The crystal's structure or ground state is in some doubt; see the notes after the results.", "values": {"filled_shells": {"Y 4d": {"electrons_per_atom": 1.0, "centre_eV": -3.2, "lower_mark_eV": -5.7, "upper_mark_eV": -1.3}, "Fe 3d": {"electrons_per_atom": 5.6, "centre_eV": -5.82, "lower_mark_eV": -7.2, "upper_mark_eV": -2.3}, "Sb 5s": {"electrons_per_atom": 0.7, "centre_eV": -7.95, "lower_mark_eV": -8.4, "upper_mark_eV": -6.2}, "Sb 5p": {"electrons_per_atom": 1.0, "centre_eV": -4.75, "lower_mark_eV": -6.1, "upper_mark_eV": -3.0}, "O 2p": {"electrons_per_atom": 5.0, "centre_eV": -2.72, "lower_mark_eV": -5.6, "upper_mark_eV": -1.0}}, "shares_within_0.3_eV_of_the_valence_band_top_percent": {"O 2p": 77, "Fe 3d": 17, "Y 4d": 2, "the rest": 3}, "shares_within_0.3_eV_of_the_conduction_band_bottom_percent": {"O 2p": 65, "Fe 3d": 28, "Y 4d": 2, "Sb 5p": 1, "the rest": 5}, "shares_of_the_highest_filled_state_percent": {"O 2p": 79, "Fe 3d": 17, "Y 4d": 1, "the rest": 3}, "shares_of_the_lowest_empty_state_percent": {"O 2p": 63, "Fe 3d": 28, "Y 4d": 2, "Sb 5p": 1, "the rest": 6}, "other_spins_edge_below_the_valence_band_top_eV": 0.59, "other_spins_edge_above_the_conduction_band_bottom_eV": 1.3, "top_and_bottom_have_opposite_spins": false}, "structure": {"cell": {"a": 5.123, "c": 4.897}, "sites": [["Y", "1a", 0, 0, 0], ["Fe", "1d", "1/3", "2/3", 0.5], ["Sb", "1f", "2/3", "1/3", 0.5], ["O", "6l", 0.0048, 0.3647, 0.279]], "relaxed_in": "r²SCAN+U (U = 2.5 eV on Fe)", "starting_structure": "a calculated one, made by putting other elements into a structure from the Materials Project or the Crystallography Open Database and relaxing it with the learned potential PET-OMat"}, "ground_state": {"method": "r²SCAN+U", "program": "our DFT code", "energy_above_hull_meV_per_atom": 80, "magnetic_order": "ferromagnetic", "kind_of_order_is_decided_in_this_method": false}, "notes_on_the_results": {"notes": ["The remaining notes are on the crystal's structure and ground state.", "The magnetic order is undecided, since the lowest states are too close to rank with confidence.", "A distortion to a lower symmetry strains the crystal by up to 2.8% and shifts atoms by up to 0.08 Å, which is averaged out in the structure that is given.", "The electrons with a U may settle in several states, and this is the lowest that a search found in this cell."]}, "run_times": {"this_property": ["Our DFT code, r²SCAN+U single point with density of states (9 atoms, 294 k-points, 2,028-point k-mesh for the density of states, spin-polarised): 64 s on 16 vCPUs (AMD EPYC)."]}}